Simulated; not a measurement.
{"formula": "Na2ZnSbH", "space_group": "P2_1/m", "property": "effective masses", "method": {"name": "r²SCAN without spin–orbit coupling or phonons, as the bare bands' conductivity masses, averaged over each edge's carriers at 300 K", "program": "The DFT code and BoltzTraP2 26.3.1", "known_error": "In our tests against HSE06 with spin–orbit coupling, r²SCAN's mean masses were 8% off for the electrons of 12 semiconductors and 13% off for the holes of nine, which were mostly too light."}, "notes": ["A carrier's mass is the harmonic mean over directions.", "The distance to the next band is the least at one k-point, among the states within 0.1 eV of the edge.", "Spin–orbit coupling on its heavy atoms can change the masses markedly.", "Coordinates of k are in the reciprocal axes of the conventional cell.", "The remaining notes are on the crystal's structure and ground state.", "The gap in r²SCAN is typically 20 to 30% too narrow, by our tests.", "With spin–orbit coupling a gap in r²SCAN is usually too narrow, so it needn't be nearer the real one than the gap without."], "values": {"electron_mass_mₑ": 0.43, "electron_masses_by_direction_mₑ": {"at 5° from c": 0.25, "along b": 0.39, "at 5° from the normal to the bc plane": 2.4}, "electron_density_of_states_mass_mₑ": 1.6, "effective_density_of_conduction_states_at_300_K_per_cm3": 5e+19, "conduction_bottom_at": "near k = (0.17, 0.48, −0.5)", "distance_to_the_next_conduction_band_eV": 0.0, "hole_mass_mₑ": 0.75, "hole_masses_by_direction_mₑ": {"along b": 0.45, "at 6° from the normal to the ab plane": 0.77, "at 6° from a": 2.1}, "hole_density_of_states_mass_mₑ": 2.9, "effective_density_of_valence_states_at_300_K_per_cm3": 1.3e+20, "valence_top_at": "Γ", "distance_to_the_next_valence_band_eV": 0.0}, "structure": {"cell": {"a": 6.335, "b": 4.383, "c": 8.435, "beta": 108.91}, "sites": [["Na", "2e", 0.1888, 0.25, 0.406], ["Na", "2e", 0.2236, 0.25, 0.9516], ["Zn", "2e", 0.5771, 0.25, 0.7629], ["Sb", "2e", 0.6558, 0.25, 0.2928], ["H", "2e", 0.8484, 0.25, 0.842]], "relaxed_in": "r²SCAN", "starting_structure": "a calculated one from the Alexandria database"}, "ground_state": {"method": "r²SCAN", "program": "dft", "energy_above_hull_meV_per_atom": 20, "magnetic_order": "none"}, "notes_on_the_results": {"notes": ["The interpolation failed our checks on a uniform k-mesh of 240 points, so these masses are from one of 630, with any finer points near the band edges."]}, "run_times": {"this_property": ["r²SCAN single point with band energies, 3 runs (10 atoms, 50 k-points): from 7 s (bands at 2 k-points) to 13 s (bands at 72 k-points) on 4 vCPUs (Intel Xeon), summing to 28 s.", "r²SCAN single point with band energies, 10 runs (10 atoms, 50 k-points): from 5 s (bands at 320 k-points) to 19 s (bands at 283 k-points) on 16 vCPUs, summing to 97 s.", "BoltzTraP2, band interpolation and Boltzmann transport (10 atoms, 6 bands, 556 irreducible k-points): 8 s on 4 vCPUs (AMD EPYC).", "BoltzTraP2, band interpolation and Boltzmann transport (10 atoms, 6 bands, 1,823 irreducible k-points): 2.5 min on 32 vCPUs (AMD EPYC).", "Together these used 1.8 vCPU-hours."]}}